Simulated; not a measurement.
{"formula": "Li2MoO3(TeO3)", "space_group": "P2_1/c", "property": "an insulator's band gap by Slater's half-occupation idea, a semilocal stand-in for GW", "method": {"name": "the DFT-1/2 method, starting from the crystal as relaxed in r²SCAN", "program": "VASP 6.6.1; Quantum ESPRESSO 7.5 for the free atoms' tabulated potentials", "run_in": "PBEsol-1/2", "in_general": "Ferreira, Marques and Teles's method (2008) adds to PBEsol the change in an atom's potential on losing half an electron, cut off to give the widest gap. It is self-consistent, without spin–orbit coupling. Against Tran and Blaha's measured gaps (2017), ours average 0.3 eV too wide for 32 semiconductors (at worst 1.0), and too narrow for five wide-gap oxides (0.5), seven wide-gap halides (1.0), and copper(I) oxide and halides (0.9). Quantum ESPRESSO's atomic code gives that change in the potential, and VASP the levels. Our own scripts trim the change, add it to the PAW data, choose the shells and radii, and find the band edges.", "caveats": ["Its base functional and its rule for d shells were kept here partly because the alternatives overshot measured gaps further, and this crystal may have been among those compared."]}, "structure": {"cell": {"a": 5.378, "b": 13.071, "c": 8.437, "beta": 124.49}, "sites": [["Li", "4e", 0.0335, 0.0685, 0.2348], ["Li", "4e", 0.2606, 0.1458, 0.0169], ["Mo", "4e", 0.4736, 0.0892, 0.7545], ["Te", "4e", 0.1845, 0.7081, 0.9351], ["O", "4e", 0.1661, 0.055, 0.7675], ["O", "4e", 0.1943, 0.691, 0.71], ["O", "4e", 0.2179, 0.2495, 0.6908], ["O", "4e", 0.3025, 0.0209, 0.1627], ["O", "4e", 0.3107, 0.091, 0.5078], ["O", "4e", 0.3329, 0.6553, 0.4652]], "relaxed_in": "r²SCAN", "starting_structure": "a measured one from the Crystallography Open Database"}, "values": {"band_gap_in_PBEsol-1/2_in_eV": 3.59, "excess_of_the_least_direct_gap_over_the_band_gap_in_PBEsol-1/2_in_eV": 0.03}, "notes_on_the_results": {"notes": ["Band gap in PBEsol-1/2, by VASP, on the structure that r²SCAN gave: 3.59 eV, indirect, from Γ to the zone-boundary point k = (0, 0.5, 0.5). The least direct gap is 3.62 eV, at Γ. Here k is in the reciprocal axes of the conventional cell.", "In plain PBEsol, the valence top's projection on the atoms' orbitals is 76% O p and 13% Te p. Half an electron was taken from O 2p.", "The radius was scanned on a coarser k-mesh, where plain PBEsol gives a gap of 3.04 eV. With O 2p's potential cut off at 1.06, 1.24 and 1.45 Å, the gap is 3.54, 3.60 and 3.46 eV, so 1.20 Å was taken, at the peak of a curve through those.", "With the correction, Te 5p holds 17% of the top on that mesh, short of the quarter from which a shell is corrected. Correcting it too, with a quarter of an electron from each bonded shell, would give 3.73 eV there, in place of 3.59. With the correction, Te 5s holds 15% of the top on that mesh, short of the quarter from which a shell is corrected. Correcting it too would give 4.46 eV there, in place of 3.59. That threshold is only a convention, and a like crystal may fall on its other side.", "With the correction, the projection is 67% O p, 16% Te p and 15% Te s at the valence top, and 71% Mo d and 23% O p at the conduction bottom.", "Band gap in r²SCAN itself, by our DFT code in the ground state: 3.36 eV, indirect, from Γ to a point near k = (0.07, 0.06, 0.43)."]}, "run_times": {"this_calculation": ["VASP, PBEsol-1/2 ground state and band-edge search, with the coarser runs that choose the correction (40 atoms, 20 k-points): 26 min on 16 vCPUs (Intel Xeon)."]}}